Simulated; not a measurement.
{"formula": "Sb2Se3", "space_group": "Pnma", "property": "the optical frequencies, with the atoms that move in each", "method": {"name": "lattice dynamics at Γ, starting from the crystal as relaxed in HSE06", "program": "our DFT code", "run_in": "HSE06", "as_run": ["Our DFT code calculated the vibrations at Γ by perturbation theory in HSE06, for the relaxed crystal. The force constants come from a coarser k-mesh than usual, and are corrected by the change that r²SCAN shows between the two."], "in_general": "The harmonic frequencies at the zone centre of the primitive cell are calculated in the ground state's own method and magnetic order, for a metal or an insulator. They leave out the longitudinal shift, anharmonicity and the rest of the zone, so they can't show that a crystal is stable. Against 15 or more crystals' measurements, r²SCAN's and HSE06's highest frequency was typically 2 or 3% off, more if soft. Our DFT code gives the force constants, or VASP the forces on displaced atoms, from which our own scripts take them. The scripts impose the crystal's symmetry and the acoustic sum rule, and find the modes."}, "notes": ["Our DFT code calculated the vibrations at Γ by perturbation theory in HSE06, for the relaxed crystal. The force constants come from a coarser k-mesh than usual, and are corrected by the change that r²SCAN shows between the two."], "caution": "Some of these results are doubtful; see the notes after them.", "values": {"lowest_optical_vibration_at_Γ_in_cm⁻¹": 11, "highest_vibration_at_Γ_without_the_longitudinal_shift_in_cm⁻¹": 243}, "structure": {"cell": {"a": 12.605, "b": 3.975, "c": 11.766}, "sites": [["Sb", "4c", 0.0405, 0.25, 0.1712], ["Sb", "4c", 0.3629, 0.25, 0.9645], ["Se", "4c", 0.0481, 0.25, 0.6264], ["Se", "4c", 0.2027, 0.25, 0.312], ["Se", "4c", 0.3713, 0.25, 0.554]], "relaxed_in": "HSE06", "starting_structure": "a measured one from the Crystallography Open Database"}, "notes_on_the_results": {"notes": ["Optical vibrations at Γ in cm⁻¹, each with the element that has the largest share of its kinetic energy: 11 (58% Sb), 23 (54% Se), 25 (53% Sb), 34 (64% Sb), 37 (92% Sb), 37 (92% Sb), 39 (67% Sb), 40 (83% Sb), 42 (58% Se), 43 (79% Sb), 47 (50% Se), 50 (68% Sb), 51 (70% Sb), 57 (61% Sb), 64 (56% Sb), 64 (60% Sb), 70 (56% Sb), 80 (65% Se), 81 (70% Se), 84 (63% Se), 85 (64% Se), 85 (70% Se), 86 (77% Se), 87 (57% Se), 91 (58% Sb), 96 (50% Sb), 99 (53% Se), 110 (99% Se), 112 (99% Se), 115 (95% Se), 116 (95% Se), 125 (99% Se), 126 (99% Se), 129 (90% Se), 130 (92% Se), 135 (92% Se), 135 (91% Se), 157 (68% Se), 158 (69% Se), 159 (71% Se), 159 (72% Se), 169 (72% Se), 169 (71% Se), 175 (68% Se), 176 (68% Se), 195 (53% Se), 197 (54% Se), 204 (67% Se), 207 (69% Se), 208 (65% Se), 215 (64% Se), 217 (58% Se), 221 (62% Se), 225 (60% Se), 226 (59% Se), 240 (57% Se), 243 (58% Se). In a polar crystal these are the transverse frequencies.", "The lowest frequency is too near zero to tell whether the crystal would distort, since for such a vibration a real one under 20 cm⁻¹ can't be told from an imaginary one.", "Each element's frequency in cm⁻¹, if one of its atoms moved in every primitive cell, all in step, with the other atoms held, as a root mean square over sites and directions: Sb 121 and Se 139. That leaves out the forces between an atom and its own copies, the nearest 4.0 Å away, so an atom that moved alone could be far faster. The root mean square of all the frequencies at Γ, with the three acoustic ones as zero, is 132 cm⁻¹."], "on_the_method": {"caveats": ["The lowest frequency is too near zero to tell whether the crystal would distort, since for such a vibration a real one under 20 cm⁻¹ can't be told from an imaginary one."]}}, "run_times": {"this_calculation": ["Our DFT code, HSE06 DFPT Γ-point phonons with their ground state (20 atoms, 6 k-points): 20 min on 32 vCPUs (AMD EPYC).", "Our DFT code, r²SCAN DFPT Γ-point phonons with their ground state, 2 runs (20 atoms): 3.0 min (6 k-points) and 19 min (40 k-points) on 16 vCPUs (AMD EPYC).", "Together these used 17 vCPU-hours."]}}